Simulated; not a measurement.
{"series": "Al on Cd in wurtzite CdS", "what_changes": "the dopant's concentration, and with it the shape of its ordered array", "about": "These values are gathered from the members' own records, and the series may have further members that aren't given here. A pair of members is compared in the methods that have both. The methods disagree on it if two put it in opposite orders, each by more than any stated margin, and it's otherwise too close to tell if one is within that margin. Signs are counted likewise. A percentage is null where the mean size is within the margin. Agreement between methods doesn't show that they're right.", "quantities": [{"quantity": "free electrons for each dopant, with holes negative", "methods_and_checks": ["Plane-wave PAW calculations in VASP 6.6.1 (our patched build) of ordered supercells with the undoped lattice, on r²SCAN's structures (with rVV10 in a layered host), with no spin–orbit coupling. Our own script unfolds their bands onto the host's."], "members": [{"member": "1.39% of the Cd sites (2.8×10²⁰ cm⁻³)", "r²SCAN": 1.0, "TASK": 1.0, "LAK": 1.0}, {"member": "2.78% of the Cd sites (5.5×10²⁰ cm⁻³)", "HSE06": 1.0, "r²SCAN": 1.0, "TASK": 1.0, "LAK": 1.0}, {"member": "6.25% of the Cd sites (1.2×10²¹ cm⁻³)", "note": "In HSE06, r²SCAN, TASK and LAK its effect on the Fermi level is uncertain.", "HSE06": 1.0, "r²SCAN": 1.0, "TASK": 1.0, "LAK": 1.0}], "agreement": {"margin": 0.15, "all methods": {"on_each_member's_sign": {"agree": 3, "disagree": 0}, "on_each_pair's_order": {"agree": 0, "disagree": 0, "too_close_to_tell": 3}}, "TASK against r²SCAN": {"on_each_member's_sign": {"agree": 3, "disagree": 0}, "on_each_pair's_order": {"agree": 0, "disagree": 0, "too_close_to_tell": 3}, "mean_difference": 0.0, "mean_absolute_difference_as_percent_of_the_mean_size": 0.0, "mean_absolute_difference_in_changes_between_members_as_percent_of_their_mean_size": null}, "LAK against r²SCAN": {"on_each_member's_sign": {"agree": 3, "disagree": 0}, "on_each_pair's_order": {"agree": 0, "disagree": 0, "too_close_to_tell": 3}, "mean_difference": 0.0, "mean_absolute_difference_as_percent_of_the_mean_size": 0.0, "mean_absolute_difference_in_changes_between_members_as_percent_of_their_mean_size": null}, "HSE06 against r²SCAN": {"on_each_member's_sign": {"agree": 2, "disagree": 0}, "on_each_pair's_order": {"agree": 0, "disagree": 0, "too_close_to_tell": 1}, "mean_difference": 0.0, "mean_absolute_difference_as_percent_of_the_mean_size": 0.0, "mean_absolute_difference_in_changes_between_members_as_percent_of_their_mean_size": null}}}, {"quantity": "the change in the gap between the host's band edges, at the undoped lattice, in eV", "methods_and_checks": ["Plane-wave PAW calculations in VASP 6.6.1 (our patched build) of ordered supercells with the undoped lattice, on r²SCAN's structures (with rVV10 in a layered host), with no spin–orbit coupling. Our own script unfolds their bands onto the host's. None of these functionals has the carriers' dynamical screening, which narrows a real doped crystal's gap, and only the hybrid has part of their exchange. The gap's narrowing by carriers missed our check: for Si in β-Ga₂O₃ and Zn in GaAs, HSE06 gave only about 12% of that inferred from measurements, and the meta-GGAs about 5%. For 11 isovalent dopants in tetrahedral hosts and In₂O₃, HSE06's change of gap, with the lattice free, always had the measured sign, and a median error of 0.02 eV, or 18% (15 to 34% in the meta-GGAs). It missed our check on the differences between one host's dopants. The array's shape matters. For 147 dopants in two shapes of cell, scaled to one concentration, r²SCAN's change of gap differed by a median of 0.012 eV (28% of it), and for one in ten by over 0.04 eV, or more than its own size. The edges are the host's own, at Γ and at Γ, and each is the mean of any states that the dopant splits, at one k-point of the cell. Its own states, a split-off one or another valley may lie further into the gap."], "members": [{"member": "1.39% of the Cd sites (2.8×10²⁰ cm⁻³)", "r²SCAN": -0.005, "TASK": -0.019, "LAK": -0.004}, {"member": "2.78% of the Cd sites (5.5×10²⁰ cm⁻³)", "HSE06": -0.076, "r²SCAN": -0.02, "TASK": -0.045, "LAK": -0.017}, {"member": "6.25% of the Cd sites (1.2×10²¹ cm⁻³)", "note": "In HSE06, r²SCAN, TASK and LAK its effect on the Fermi level is uncertain.", "HSE06": -0.195, "r²SCAN": -0.085, "TASK": -0.132, "LAK": -0.081}], "agreement": {"margin": 0.01, "all methods": {"on_each_member's_sign": {"agree": 2, "disagree": 0, "too_close_to_tell": 1}, "on_each_pair's_order": {"agree": 3, "disagree": 0}}, "TASK against r²SCAN": {"on_each_member's_sign": {"agree": 2, "disagree": 0, "too_close_to_tell": 1}, "on_each_pair's_order": {"agree": 3, "disagree": 0}, "mean_difference": -0.0287, "mean_absolute_difference_as_percent_of_the_mean_size": 78.2, "mean_absolute_difference_in_changes_between_members_as_percent_of_their_mean_size": 41.2}, "LAK against r²SCAN": {"on_each_member's_sign": {"agree": 2, "disagree": 0, "too_close_to_tell": 1}, "on_each_pair's_order": {"agree": 3, "disagree": 0}, "mean_difference": 0.00267, "mean_absolute_difference_as_percent_of_the_mean_size": 7.3, "mean_absolute_difference_in_changes_between_members_as_percent_of_their_mean_size": 3.8}, "HSE06 against r²SCAN": {"on_each_member's_sign": {"agree": 2, "disagree": 0}, "on_each_pair's_order": {"agree": 1, "disagree": 0}, "mean_difference": -0.083, "mean_absolute_difference_as_percent_of_the_mean_size": 158.1, "mean_absolute_difference_in_changes_between_members_as_percent_of_their_mean_size": 83.1}}}, {"quantity": "the change in the gap once the lattice is free, in eV", "methods_and_checks": ["Plane-wave PAW calculations in VASP 6.6.1 (our patched build) of ordered supercells with the undoped lattice, on r²SCAN's structures (with rVV10 in a layered host), with no spin–orbit coupling. Our own script unfolds their bands onto the host's. None of these functionals has the carriers' dynamical screening, which narrows a real doped crystal's gap, and only the hybrid has part of their exchange. The gap's narrowing by carriers missed our check: for Si in β-Ga₂O₃ and Zn in GaAs, HSE06 gave only about 12% of that inferred from measurements, and the meta-GGAs about 5%. For 11 isovalent dopants in tetrahedral hosts and In₂O₃, HSE06's change of gap, with the lattice free, always had the measured sign, and a median error of 0.02 eV, or 18% (15 to 34% in the meta-GGAs). It missed our check on the differences between one host's dopants. The array's shape matters. For 147 dopants in two shapes of cell, scaled to one concentration, r²SCAN's change of gap differed by a median of 0.012 eV (28% of it), and for one in ten by over 0.04 eV, or more than its own size. The edges are the host's own, at Γ and at Γ, and each is the mean of any states that the dopant splits, at one k-point of the cell. Its own states, a split-off one or another valley may lie further into the gap. To that is added the undoped host's change of gap, in r²SCAN, under the strain that would free the doped cell."], "members": [{"member": "1.39% of the Cd sites (2.8×10²⁰ cm⁻³)", "r²SCAN": -0.004, "TASK": -0.019, "LAK": -0.003}, {"member": "2.78% of the Cd sites (5.5×10²⁰ cm⁻³)", "HSE06": -0.075, "r²SCAN": -0.019, "TASK": -0.044, "LAK": -0.016}, {"member": "6.25% of the Cd sites (1.2×10²¹ cm⁻³)", "note": "In HSE06, r²SCAN, TASK and LAK its effect on the Fermi level is uncertain.", "HSE06": -0.188, "r²SCAN": -0.078, "TASK": -0.125, "LAK": -0.074}], "agreement": {"margin": 0.01, "all methods": {"on_each_member's_sign": {"agree": 2, "disagree": 0, "too_close_to_tell": 1}, "on_each_pair's_order": {"agree": 3, "disagree": 0}}, "TASK against r²SCAN": {"on_each_member's_sign": {"agree": 2, "disagree": 0, "too_close_to_tell": 1}, "on_each_pair's_order": {"agree": 3, "disagree": 0}, "mean_difference": -0.029, "mean_absolute_difference_as_percent_of_the_mean_size": 86.1, "mean_absolute_difference_in_changes_between_members_as_percent_of_their_mean_size": 43.2}, "LAK against r²SCAN": {"on_each_member's_sign": {"agree": 2, "disagree": 0, "too_close_to_tell": 1}, "on_each_pair's_order": {"agree": 3, "disagree": 0}, "mean_difference": 0.00267, "mean_absolute_difference_as_percent_of_the_mean_size": 7.9, "mean_absolute_difference_in_changes_between_members_as_percent_of_their_mean_size": 4.1}, "HSE06 against r²SCAN": {"on_each_member's_sign": {"agree": 2, "disagree": 0}, "on_each_pair's_order": {"agree": 1, "disagree": 0}, "mean_difference": -0.083, "mean_absolute_difference_as_percent_of_the_mean_size": 171.1, "mean_absolute_difference_in_changes_between_members_as_percent_of_their_mean_size": 91.5}}}, {"quantity": "the Fermi level's depth into the conduction band, in eV", "methods_and_checks": ["Plane-wave PAW calculations in VASP 6.6.1 (our patched build) of ordered supercells with the undoped lattice, on r²SCAN's structures (with rVV10 in a layered host), with no spin–orbit coupling. Our own script unfolds their bands onto the host's. The rise of the absorption edge, or of the Fermi level over the valence edge, missed our check: for 10 donors in oxides and GaN, HSE06's was always above the measured one, by a median of 0.24 eV, or 82%, and the meta-GGAs' by 0.23 to 0.29 eV. It had the right order in 39 of the 41 pairs of one lab's samples that differ by over 0.05 eV. Between two shapes of cell, for 120 donors and acceptors in r²SCAN, the dopant's effect on the Fermi level differed by a median of 0.006 eV (2% of its depth), and for one in ten by over 0.04 eV (9%). Its effect on the mass differed by under 4% of the mass for nine in ten."], "members": [{"member": "1.39% of the Cd sites (2.8×10²⁰ cm⁻³)", "r²SCAN": 0.674, "TASK": 0.568, "LAK": 0.621}, {"member": "2.78% of the Cd sites (5.5×10²⁰ cm⁻³)", "HSE06": 0.96, "r²SCAN": 0.936, "TASK": 0.813, "LAK": 0.875}, {"member": "6.25% of the Cd sites (1.2×10²¹ cm⁻³)", "note": "In HSE06, r²SCAN, TASK and LAK its effect on the Fermi level is uncertain.", "HSE06": 1.389, "r²SCAN": 1.318, "TASK": 1.181, "LAK": 1.251}], "agreement": {"margin": 0.03, "all methods": {"on_each_member's_sign": {"agree": 3, "disagree": 0}, "on_each_pair's_order": {"agree": 3, "disagree": 0}}, "TASK against r²SCAN": {"on_each_member's_sign": {"agree": 3, "disagree": 0}, "on_each_pair's_order": {"agree": 3, "disagree": 0}, "mean_difference": -0.122, "mean_absolute_difference_as_percent_of_the_mean_size": 12.5, "mean_absolute_difference_in_changes_between_members_as_percent_of_their_mean_size": 4.8}, "LAK against r²SCAN": {"on_each_member's_sign": {"agree": 3, "disagree": 0}, "on_each_pair's_order": {"agree": 3, "disagree": 0}, "mean_difference": -0.0603, "mean_absolute_difference_as_percent_of_the_mean_size": 6.2, "mean_absolute_difference_in_changes_between_members_as_percent_of_their_mean_size": 2.2}, "HSE06 against r²SCAN": {"on_each_member's_sign": {"agree": 2, "disagree": 0}, "on_each_pair's_order": {"agree": 1, "disagree": 0}, "mean_difference": 0.0475, "mean_absolute_difference_as_percent_of_the_mean_size": 4.2, "mean_absolute_difference_in_changes_between_members_as_percent_of_their_mean_size": 12.3}}}, {"quantity": "the electrons' optical mass, in free electron masses", "methods_and_checks": ["Plane-wave PAW calculations in VASP 6.6.1 (our patched build) of ordered supercells with the undoped lattice, on r²SCAN's structures (with rVV10 in a layered host), with no spin–orbit coupling. Our own script unfolds their bands onto the host's. The masses missed our check against measured plasma energies: for 10 pairs of host and dopant, HSE06's median error was 32%, and the meta-GGAs' 19 to 34%. In HSE06, Mo in In₂O₃ got no mass, and counts as a miss. P in Ge was within 1%, Sn in In₂O₃ about 10% too light, C in GaAs 45% too heavy, and Nb in SrTiO₃ 65% too light. Two labs' masses for Al in ZnO themselves differ by a factor of 1.8. Between two shapes of cell, for 120 donors and acceptors in r²SCAN, the dopant's effect on the Fermi level differed by a median of 0.006 eV (2% of its depth), and for one in ten by over 0.04 eV (9%). Its effect on the mass differed by under 4% of the mass for nine in ten."], "members": [{"member": "1.39% of the Cd sites (2.8×10²⁰ cm⁻³)", "r²SCAN": 0.305, "TASK": 0.332, "LAK": 0.317}, {"member": "2.78% of the Cd sites (5.5×10²⁰ cm⁻³)", "HSE06": 0.356, "r²SCAN": 0.378, "TASK": 0.4, "LAK": 0.385}, {"member": "6.25% of the Cd sites (1.2×10²¹ cm⁻³)", "note": "In HSE06, r²SCAN, TASK and LAK its effect on the Fermi level is uncertain.", "HSE06": 0.475, "r²SCAN": 0.516, "TASK": 0.538, "LAK": 0.52}], "agreement": {"margin": 0.04, "all methods": {"on_each_member's_sign": {"agree": 3, "disagree": 0}, "on_each_pair's_order": {"agree": 3, "disagree": 0}}, "TASK against r²SCAN": {"on_each_member's_sign": {"agree": 3, "disagree": 0}, "on_each_pair's_order": {"agree": 3, "disagree": 0}, "mean_difference": 0.0237, "mean_absolute_difference_as_percent_of_the_mean_size": 5.9, "mean_absolute_difference_in_changes_between_members_as_percent_of_their_mean_size": 2.4}, "LAK against r²SCAN": {"on_each_member's_sign": {"agree": 3, "disagree": 0}, "on_each_pair's_order": {"agree": 3, "disagree": 0}, "mean_difference": 0.00767, "mean_absolute_difference_as_percent_of_the_mean_size": 1.9, "mean_absolute_difference_in_changes_between_members_as_percent_of_their_mean_size": 3.8}, "HSE06 against r²SCAN": {"on_each_member's_sign": {"agree": 2, "disagree": 0}, "on_each_pair's_order": {"agree": 1, "disagree": 0}, "mean_difference": -0.0315, "mean_absolute_difference_as_percent_of_the_mean_size": 7.0, "mean_absolute_difference_in_changes_between_members_as_percent_of_their_mean_size": 13.8}}}, {"quantity": "the electrons' optical mass over that of the undoped host's rigid bands with as many, less one, in %", "methods_and_checks": ["Plane-wave PAW calculations in VASP 6.6.1 (our patched build) of ordered supercells with the undoped lattice, on r²SCAN's structures (with rVV10 in a layered host), with no spin–orbit coupling. Our own script unfolds their bands onto the host's. Between two shapes of cell, for 120 donors and acceptors in r²SCAN, the dopant's effect on the Fermi level differed by a median of 0.006 eV (2% of its depth), and for one in ten by over 0.04 eV (9%). Its effect on the mass differed by under 4% of the mass for nine in ten."], "members": [{"member": "1.39% of the Cd sites (2.8×10²⁰ cm⁻³)", "r²SCAN": 0.0, "TASK": 0.0, "LAK": 0.0}, {"member": "2.78% of the Cd sites (5.5×10²⁰ cm⁻³)", "HSE06": -1.0, "r²SCAN": 1.0, "TASK": 1.0, "LAK": 1.0}, {"member": "6.25% of the Cd sites (1.2×10²¹ cm⁻³)", "note": "In HSE06, r²SCAN, TASK and LAK its effect on the Fermi level is uncertain.", "HSE06": -1.0, "r²SCAN": 2.0, "TASK": 2.0, "LAK": 2.0}], "agreement": {"margin": 8.0, "all methods": {"on_each_member's_sign": {"agree": 0, "disagree": 0, "too_close_to_tell": 3}, "on_each_pair's_order": {"agree": 0, "disagree": 0, "too_close_to_tell": 3}}, "TASK against r²SCAN": {"on_each_member's_sign": {"agree": 0, "disagree": 0, "too_close_to_tell": 3}, "on_each_pair's_order": {"agree": 0, "disagree": 0, "too_close_to_tell": 3}, "mean_difference": 0.0, "mean_absolute_difference_as_percent_of_the_mean_size": null, "mean_absolute_difference_in_changes_between_members_as_percent_of_their_mean_size": null}, "LAK against r²SCAN": {"on_each_member's_sign": {"agree": 0, "disagree": 0, "too_close_to_tell": 3}, "on_each_pair's_order": {"agree": 0, "disagree": 0, "too_close_to_tell": 3}, "mean_difference": 0.0, "mean_absolute_difference_as_percent_of_the_mean_size": null, "mean_absolute_difference_in_changes_between_members_as_percent_of_their_mean_size": null}, "HSE06 against r²SCAN": {"on_each_member's_sign": {"agree": 0, "disagree": 0, "too_close_to_tell": 2}, "on_each_pair's_order": {"agree": 0, "disagree": 0, "too_close_to_tell": 1}, "mean_difference": -2.5, "mean_absolute_difference_as_percent_of_the_mean_size": null, "mean_absolute_difference_in_changes_between_members_as_percent_of_their_mean_size": null}}}, {"quantity": "the rise of the vertical absorption edge with electrons, at the undoped lattice, in eV", "methods_and_checks": ["Plane-wave PAW calculations in VASP 6.6.1 (our patched build) of ordered supercells with the undoped lattice, on r²SCAN's structures (with rVV10 in a layered host), with no spin–orbit coupling. Our own script unfolds their bands onto the host's. None of these functionals has the carriers' dynamical screening, which narrows a real doped crystal's gap, and only the hybrid has part of their exchange. The rise of the absorption edge, or of the Fermi level over the valence edge, missed our check: for 10 donors in oxides and GaN, HSE06's was always above the measured one, by a median of 0.24 eV, or 82%, and the meta-GGAs' by 0.23 to 0.29 eV. It had the right order in 39 of the 41 pairs of one lab's samples that differ by over 0.05 eV."], "members": [{"member": "1.39% of the Cd sites (2.8×10²⁰ cm⁻³)", "r²SCAN": 0.757, "TASK": 0.637, "LAK": 0.703}, {"member": "2.78% of the Cd sites (5.5×10²⁰ cm⁻³)", "HSE06": 1.031, "r²SCAN": 1.056, "TASK": 0.909, "LAK": 0.993}, {"member": "6.25% of the Cd sites (1.2×10²¹ cm⁻³)", "note": "In HSE06, r²SCAN, TASK and LAK its effect on the Fermi level is uncertain.", "HSE06": 1.447, "r²SCAN": 1.462, "TASK": 1.158, "LAK": 1.403}], "agreement": {"margin": 0.03, "all methods": {"on_each_member's_sign": {"agree": 3, "disagree": 0}, "on_each_pair's_order": {"agree": 3, "disagree": 0}}, "TASK against r²SCAN": {"on_each_member's_sign": {"agree": 3, "disagree": 0}, "on_each_pair's_order": {"agree": 3, "disagree": 0}, "mean_difference": -0.19, "mean_absolute_difference_as_percent_of_the_mean_size": 17.4, "mean_absolute_difference_in_changes_between_members_as_percent_of_their_mean_size": 26.1}, "LAK against r²SCAN": {"on_each_member's_sign": {"agree": 3, "disagree": 0}, "on_each_pair's_order": {"agree": 3, "disagree": 0}, "mean_difference": -0.0587, "mean_absolute_difference_as_percent_of_the_mean_size": 5.4, "mean_absolute_difference_in_changes_between_members_as_percent_of_their_mean_size": 1.3}, "HSE06 against r²SCAN": {"on_each_member's_sign": {"agree": 2, "disagree": 0}, "on_each_pair's_order": {"agree": 1, "disagree": 0}, "mean_difference": -0.02, "mean_absolute_difference_as_percent_of_the_mean_size": 1.6, "mean_absolute_difference_in_changes_between_members_as_percent_of_their_mean_size": 2.5}}}, {"quantity": "the lattice's mean linear strain over the dopants' density, in Å³", "methods_and_checks": ["r²SCAN in VASP 6.6.1 (our patched build): the stress of an ordered supercell, relaxed at the undoped lattice, over the host's stiffness. Against measured lattices, for 17 dopants in Si, Ge, diamond, GaAs, GaSb and two oxides, the median error in the strain over the dopants' density was 0.25 Å³, or 9%, with every sign right, which passed our check. In those oxides, Nb's in SrTiO₃ was 1% too large, and Sn's in In₂O₃ 37% too small. It has no layered host."], "members": [{"member": "1.39% of the Cd sites (2.8×10²⁰ cm⁻³)", "r²SCAN": -1.33}, {"member": "2.78% of the Cd sites (5.5×10²⁰ cm⁻³)", "r²SCAN": -1.27}, {"member": "6.25% of the Cd sites (1.2×10²¹ cm⁻³)", "note": "In HSE06, r²SCAN, TASK and LAK its effect on the Fermi level is uncertain.", "r²SCAN": -1.31}]}]}